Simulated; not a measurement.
{"formula": "La2NiAl7", "space_group": "I4_1md", "property": "relaxed structure and formation energy", "method": {"name": "r²SCAN", "program": "dft", "known_error": "On alloys and other crystals with few anions or none in our tests, it missed measured formation enthalpies by 0.05 eV per atom and volumes by 1.5% on average. Its competing phases and elements may have used any of our builds. Put on one zero, their energies agreed within 0.13 meV per atom in nine of ten, but about one magnetic run in fifty ended in another state."}, "notes": ["A learned potential took the relaxation's first steps, and DFT finished it. No distortion of lower symmetry was looked for, except any that an order of spins or orbitals brings, so the crystal may be unstable against one.", "The hull is built from a list of measured and predicted phases of these elements, in the same method. Most of those were relaxed by a learned potential and then loosely by DFT, which in a few left the potential's cell as it was.", "In our tests the cohesive energies of 22 transition metals missed by 0.4 eV per atom on average, and a compound carries its elements' errors in proportion.", "The states at the Fermi level are averaged over about 0.1 eV.", "A label such as La1 counts that element's sites, in the structure's order.", "The formation energy is relative to double hcp La, ferromagnetic fcc Ni and fcc Al.", "Our list of phases has no other structure of this formula, so none was compared.", "The relaxed crystal is itself among the listed phases, one from the Materials Project."], "structure": {"cell": {"a": 6.136, "c": 21.408}, "sites": [["La", "4a", 0, 0, 0], ["La", "4a", 0, 0, 0.4968], ["Ni", "4a", 0, 0, 0.681], ["Al", "4a", 0, 0, 0.1836], ["Al", "4a", 0, 0, 0.3036], ["Al", "4a", 0, 0, 0.7912], ["Al", "16c", 0.2276, 0.2594, 0.8731]], "relaxed_in": "r²SCAN", "before_relaxation": {"source": "a calculated one from the Materials Project", "space_group": "I4_1md", "cell": {"a": 6.139, "c": 21.458}, "sites": [["La", "4a", 0, 0, 0], ["La", "4a", 0, 0, 0.4975], ["Ni", "4a", 0, 0, 0.6827], ["Al", "4a", 0, 0, 0.1854], ["Al", "4a", 0, 0, 0.3041], ["Al", "4a", 0, 0, 0.7925], ["Al", "16c", 0.2286, 0.2585, 0.8741]]}}, "values": {"formation_energy_eV_per_atom": -0.529, "energy_above_hull_meV_per_atom": 13, "cohesive_energy_eV_per_atom": 4.3, "band_gap_eV": 0.0, "states_at_fermi_level_per_eV_per_atom": 0.21, "unenhanced_sommerfeld_coefficient_mJ_per_K2_per_mol_of_atoms": 0.49, "density_g_per_cm3": 4.33, "volume_Å3_per_atom": 20.15, "magnetic_order": "none", "dimensions_of_bonding": 3, "is_polar": true, "nearest_neighbours_Å": {"Ni–Al": 2.36, "Al–Al": 2.57, "La–Al": 3.19}, "neighbours": {"La1": "14 Al at 3.19 to 3.50 Å and 2 Ni at 3.40 Å", "La2": "14 Al at 3.21 to 3.46 Å and 2 Ni at 3.38 Å", "Ni": "5 Al (1 at 2.36 and 4 at 2.38 Å) and 4 La (2 at 3.38 and 2 at 3.40 Å)", "Al1": "5 Al (1 at 2.57 and 4 at 2.65 Å) and 4 La (2 at 3.35 and 2 at 3.38 Å)", "Al2": "5 Al (1 at 2.57 and 4 at 2.68 Å) and 4 La (2 at 3.28 and 2 at 3.30 Å)", "Al3": "1 Ni at 2.36 Å, 4 Al at 2.75 Å and 4 La (2 at 3.19 and 2 at 3.21 Å)", "Al4": "1 Ni at 2.38 Å, 6 Al at 2.65 to 3.18 Å and 4 La at 3.38 to 3.50 Å [1 more Al at 3.34 Å]"}, "lowest_mixture_of_other_formulas": [{"formula": "LaAl3", "space_group": "P6_3/mmc", "share_of_atoms": 0.6, "formation_energy_eV_per_atom": -0.481, "structure_is_from": "the Materials Project"}, {"formula": "LaNi2Al5", "space_group": "Immm", "share_of_atoms": 0.4, "formation_energy_eV_per_atom": -0.636, "structure_is_from": "the Materials Project"}], "energy_above_that_mixture_meV_per_atom": 13}, "notes_on_the_results": {"notes": ["No lower state came from starting with parallel spins.", "Its electrons could fill whole bands, but these overlap the next by at least 1.08 eV."]}, "run_times": {"relaxation_and_ground_state": ["The learned potential PET-OMat, first guess at the structure, which DFT may not use (20 atoms): 11 s on 4 vCPUs (AMD EPYC).", "r²SCAN single point, 2 runs (20 atoms): 16 s (100 k-points, light settings) and 19 s (32 k-points, spin-polarised) on 4 vCPUs (AMD EPYC).", "r²SCAN single point, 3 runs (20 atoms): from 11 s to 14 s (both of those: 100 k-points, spin-polarised, light settings) on 16 vCPUs (AMD EPYC), summing to 38 s.", "r²SCAN relaxation (20 atoms, 100 k-points, 5 steps): 17 s on 16 vCPUs (AMD EPYC).", "r²SCAN single point with band energies (20 atoms, 147 k-points, bands at 60 k-points): 22 s on 16 vCPUs (AMD EPYC).", "Together these used 24 vCPU-minutes."]}}